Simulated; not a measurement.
{"formula": "C17H14ClFN2O", "space_group": "P-1", "property": "spin–orbit splittings at the band edges", "method": {"name": "r²SCAN with spin–orbit coupling", "program": "dft", "known_error": "In our tests on 11 semiconductors with no atom heavier than tellurium, r²SCAN's split-off energies were typically 5% under the measured ones (in Carrier and Wei, arXiv:cond-mat/0403409), while its gaps are usually too narrow, and its spin splittings have had only one test against measurement (Sakano et al., arXiv:1205.3005)."}, "notes": ["The bands, and so the gap, were made self-consistent with spin–orbit coupling, with no atom moved.", "The crystal has an inversion, which with time reversal keeps every level twofold, so no band's spins are split.", "Coordinates of k are in the reciprocal axes of the conventional cell.", "The remaining notes are on the crystal's structure and ground state.", "In a crystal of molecules, the gap in r²SCAN+rVV10 was typically 35 to 45% narrower than by G₀W₀ in our tests."], "values": {"r²SCAN_gap_without_the_coupling_eV": 2.91, "r²SCAN_gap_with_the_coupling_eV": 2.91, "valence_top_at": "zone-boundary point k = (0, 0, 0.5)", "conduction_bottom_at": "near k = (0.21, −0.42, 0.21)", "valence_spin_splitting_meV": 0, "valence_spin_splitting_coefficient_α_eV_Å": 0, "conduction_spin_splitting_meV": 0, "conduction_spin_splitting_coefficient_α_eV_Å": 0}, "structure": {"cell": {"a": 7.834, "b": 9.519, "c": 10.489, "alpha": 71.24, "beta": 73.47, "gamma": 78.96}, "sites": [["C", "2i", 0.021, 0.164, 0.0961], ["C", "2i", 0.0236, 0.4289, 0.7269], ["C", "2i", 0.0445, 1.0027, 0.321], ["C", "2i", 0.051, 0.41, 0.2992], ["C", "2i", 0.0983, 0.0689, 0.6719], ["C", "2i", 0.1028, 0.1216, 0.2069], ["C", "2i", 0.1201, 0.9072, 0.8997], ["C", "2i", 0.1802, 0.0212, 0.7819], ["C", "2i", 0.2465, 0.2088, 0.2039], ["C", "2i", 0.3526, 0.3874, 0.9908], ["C", "2i", 0.3443, 0.546, 0.3708], ["C", "2i", 0.3675, 0.6026, 0.7787], ["C", "2i", 0.3986, 0.229, 0.072], ["C", "2i", 0.4134, 0.4029, 0.4337], ["C", "2i", 0.4204, 0.6113, 0.2329], ["C", "2i", 0.4346, 0.4583, 0.8466], ["C", "2i", 0.4425, 0.6716, 0.6412], ["H", "2i", 0.0644, 0.2562, 0.006], ["H", "2i", 0.0477, 0.3987, 0.6311], ["H", "2i", 0.0639, 0.6449, 0.1893], ["H", "2i", 0.1081, 0.966, 0.4072], ["H", "2i", 0.1435, 0.1594, 0.5811], ["H", "2i", 0.1521, 0.4164, 0.7534], ["H", "2i", 0.1827, 0.8742, 0.9862], ["H", "2i", 0.2335, 0.607, 0.4276], ["H", "2i", 0.2945, 0.1617, 0.2985], ["H", "2i", 0.2526, 0.6578, 0.8367], ["H", "2i", 0.3571, 0.3506, 0.5421], ["H", "2i", 0.4067, 0.1475, 0.0172], ["H", "2i", 0.3859, 0.7822, 0.5916], ["H", "2i", 0.5289, 0.2195, 0.0948], ["O", "2i", -0.0058, 0.6838, 0.5886], ["N", "2i", 0.1723, 0.3667, 0.1932], ["N", "2i", 0.2293, 0.4613, 0.0636], ["Cl", "2i", 0.3643, 0.1054, 0.7727], ["F", "2i", 0.348, 0.7498, 0.1734]], "relaxed_in": "r²SCAN+rVV10", "starting_structure": "a measured one from the Crystallography Open Database"}, "ground_state": {"method": "r²SCAN+rVV10", "program": "dft", "energy_above_hull_meV_per_atom": 278, "magnetic_order": "none"}, "notes_on_the_results": {"notes": ["Without the coupling, neither edge is a threefold level that lies clear of the other bands, so no split-off energy is given.", "The remaining notes are on the crystal's structure and ground state.", "Its volume ends 9% smaller than in the measured structure from which it began. The calculation leaves out thermal and zero-point expansion."]}, "run_times": {"this_property": ["r²SCAN single point, 2 runs (72 atoms): 18 s (18 k-points) and 28 s (60 k-points) on 16 vCPUs (Intel Xeon).", "r²SCAN single point with band energies, 2 runs (72 atoms, 18 k-points): 73 s (bands at 96 k-points) and 95 s (bands at 91 k-points) on 16 vCPUs (Intel Xeon).", "r²SCAN+SOC single point with band energies (72 atoms, 18 k-points, with a search for the band edges over many further k-points): 66 s on 16 vCPUs (Intel Xeon).", "Together these used 75 vCPU-minutes."]}}